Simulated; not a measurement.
{"formula": "BaSr(SO4)2", "space_group": "P-3m1", "property": "dielectric response", "method": {"name": "r²SCAN perturbation theory, at 0 K", "program": "dft", "known_error": "In our tests against measurements, in r²SCAN, electronic permittivities of main-group and closed-shell compounds were typically 4% too high (65 crystals)."}, "notes": ["The indices and the reflectance, at normal incidence, hold well below the gap and above the vibrations, and the polarisability is by Clausius and Mossotti's relation. A single permittivity is a mean over directions, and the single index and the reflectance follow from the mean electronic permittivity. The principal indices are listed lowest first, and the birefringence is their spread.", "Tensors have x along a and y in the plane of a and b, and a Born tensor is that of the atom at its site's listed position, with a row for each direction of the field. An element's sites are numbered in the structure's order.", "The listed frequencies are harmonic, at Γ and transverse, with each degenerate set given once, and a negative one is imaginary. Stability away from Γ wasn't calculated.", "The remaining notes are on the crystal's structure and ground state.", "The gap in r²SCAN is typically 20 to 30% too narrow, by our tests."], "caution": "Some of these results are doubtful; see the notes after them.", "values": {"static_permittivity": null, "electronic_permittivity": 2.36, "ionic_permittivity": null, "refractive_index": 1.54, "principal_refractive_indices": [1.529, 1.539, 1.539], "birefringence": 0.01, "reflectance_below_the_gap": 0.045, "electronic_polarisability_Å3_per_formula_unit": 15.1, "static_permittivity_tensor": null, "electronic_permittivity_tensor": [[2.37, 0, 0], [0, 2.37, 0], [0, 0, 2.34]], "born_charges_e": [{"site": "Ba", "mean": 2.59, "tensor": [[2.67, 0, 0], [0, 2.67, 0], [0, 0, 2.43]]}, {"site": "Sr", "mean": 2.71, "tensor": [[2.42, 0, 0], [0, 2.42, 0], [0, 0, 3.3]]}, {"site": "S", "mean": 3.53, "tensor": [[3.81, 0, 0], [0, 3.81, 0], [0, 0, 2.97]]}, {"site": "O1", "mean": -1.39, "tensor": [[-1.19, 0, 0], [0, -1.19, 0], [0, 0, -1.8]]}, {"site": "O2", "mean": -1.6, "tensor": [[-2.14, 0.73, 0.47], [0.73, -1.3, -0.27], [0.37, -0.21, -1.34]]}], "infrared_active_frequencies_cm-1": [29, 115, 150, 154, 216, 435, 606, 613, 1012, 1095, 1139], "permittivity_that_each_adds": null, "other_optical_frequencies_cm-1": [-30, -20, 104, 163, 180, 442, 615, 626, 1013, 1100, 1189], "highest_polar_longitudinal_frequency_cm-1": 1198}, "structure": {"cell": {"a": 5.41, "c": 8.032}, "sites": [["Ba", "1a", 0, 0, 0], ["Sr", "1b", 0, 0, 0.5], ["S", "2d", "1/3", "2/3", 0.2185], ["O", "2d", "1/3", "2/3", 0.035], ["O", "6i", 0.1845, 0.8155, 0.2806]], "relaxed_in": "r²SCAN", "starting_structure": "a calculated one from the Alexandria database"}, "ground_state": {"method": "r²SCAN", "program": "dft", "energy_above_hull_meV_per_atom": 62, "magnetic_order": "none"}, "notes_on_the_results": {"notes": ["The static permittivity is too unsure to count as a result. It rests on a polar vibration so soft, at 29 cm⁻¹, that a small error in the forces would change it by more than a fifth. As calculated, the static permittivity would be 12.2 in the plane of a and b and 5.11 along c, with a mean of 9.84.", "The lowest optical vibration's kinetic energy is 100% O, and the highest one's 55% O and 45% S.", "By site, the lowest vibration's kinetic energy is 100% O2.", "The lowest vibration at Γ, at 30i cm⁻¹, is too near zero to tell whether the crystal would distort.", "The structure's symmetry forbids piezoelectricity."]}, "run_times": {"this_property": ["r²SCAN DFPT Γ-point phonons, permittivity and Born charges with their ground state (12 atoms, 75 k-points, further k-points of its own for the field's response): 32 s on 16 vCPUs (Intel Xeon)."]}}